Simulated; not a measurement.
{"formula": "Sr3CaMn2Ti2O12", "space_group": "Cmm2", "property": "magnetic ordering temperature, exchange couplings and magnons", "method": {"name": "r²SCAN linear response, with a classical Monte Carlo", "program": "The DFT code and UppASD 6.0.2"}, "notes": ["These values belong to the calculated collinear order, which may well not be the real one, and another order would have others.", "The spins are turned slightly, with all the electrons free to relax, and the energy is mapped on E = −Σ J e·e over pairs of unit vectors, so a positive J favours parallel spins.", "The response leaves out the U with which the crystal was relaxed.", "The model leaves out anisotropy, which can hold a collinear order against a small gain.", "The Curie–Weiss temperature is much rougher than an ordering temperature, and can have the wrong sign where couplings compete.", "A coupling's neighbours are the number of such pairs that an atom of its first site has, on average.", "With the same couplings, quantum spins S would have mean-field and Curie–Weiss temperatures (S + 1)/S times as large as these classical ones.", "An element's sites are numbered as they come in the structure.", "The remaining notes are on the crystal's structure and ground state.", "In our tests on oxides, the gap in r²SCAN with a U missed measured ones by 0.5 eV on average, and was about as often too wide as too narrow.", "r²SCAN+U can choose the wrong magnetic order, or give one to a crystal that really has none."], "caution": "Some of these results are doubtful; see the notes after them.", "structure": {"cell": {"a": 10.861, "b": 10.862, "c": 7.679}, "sites": [["Sr", "4d", 0.2474, 0, 0], ["Sr", "4d", 0.2478, 0, 0.4951], ["Sr", "4e", 0, 0.2476, -0.0006], ["Ca", "4e", 0, 0.2429, 0.4895], ["Mn", "2a", 0, 0, 0.2483], ["Mn", "2a", 0, 0, 0.7453], ["Mn", "4c", 0.25, 0.25, 0.2484], ["Ti", "2b", 0, 0.5, 0.249], ["Ti", "2b", 0, 0.5, 0.7455], ["Ti", "4c", 0.25, 0.25, 0.7445], ["O", "2a", 0, 0, 0.4973], ["O", "2a", 0, 0, 0.9998], ["O", "2b", 0, 0.5, 0.4972], ["O", "2b", 0, 0.5, 0.9996], ["O", "4c", 0.25, 0.25, 0.003], ["O", "4c", 0.25, 0.25, 0.4935], ["O", "8f", 0.1219, 0.1234, 0.7448], ["O", "8f", 0.123, 0.1259, 0.2526], ["O", "8f", 0.1254, 0.3742, 0.7469], ["O", "8f", 0.1267, 0.372, 0.251]], "relaxed_in": "r²SCAN+U (U = 1.7 eV on Mn and 1.4 eV on Ti)", "starting_structure": "a calculated one from the Materials Project"}, "values": {"curie_temperature_K": null, "mean_field_temperature_K": null, "curie_weiss_temperature_K": -236, "model_keeps_the_order": false, "magnon_bandwidth_meV": null, "mean_spins_with_what_they_induce_μB": {"Mn1": 2.92, "Mn2": 2.97, "Mn3": 2.97}, "chief_couplings": [{"pair": "Mn1–Mn2", "distance_Å": 3.82, "neighbours": 1, "spins": "opposed", "J_meV": -15.3}, {"pair": "Mn1–Mn2", "distance_Å": 3.86, "neighbours": 1, "spins": "opposed", "J_meV": -15.7}, {"pair": "Mn1–Mn3", "distance_Å": 3.84, "neighbours": 4, "spins": "opposed", "J_meV": -14.9}, {"pair": "Mn2–Mn3", "distance_Å": 5.41, "neighbours": 4, "spins": "parallel", "J_meV": -2.4}, {"pair": "Mn2–Mn3", "distance_Å": 5.45, "neighbours": 4, "spins": "parallel", "J_meV": -2.1}, {"pair": "Mn3–Mn3", "distance_Å": 5.43, "neighbours": 4, "spins": "parallel", "J_meV": -2.2}]}, "ground_state": {"method": "r²SCAN+U", "program": "dft", "energy_above_hull_meV_per_atom": 28, "magnetic_order": "ferrimagnetic"}, "notes_on_the_results": {"notes": ["In this calculation it is an insulator.", "All of one atom's couplings add up to: Mn1 +87.1, Mn2 +9.91, Mn3 +8.84 meV. In such a sum each counts as positive where it favours this order. The model fades them out between 7 and 14 Å, and each sum is of the faded ones, though the chief couplings are given whole. In the model, parallel spins lie 45 meV per spin above this order, with the structure held.", "Cooled in UppASD, the model ends in a spiral or canted state, 0.38 meV per spin below this order. That gain is 2.6% of the cooled state's energy. In that state the Mn1–Mn3 pairs at 3.84 Å that are opposed in this order have a mean cosine of −0.80, and the Mn2–Mn3 pairs at 5.41 Å that are parallel in this order have a mean cosine of +0.48.", "In a classical Monte Carlo (UppASD) the cooled state orders at 38 K, against 158 K in mean field. Since that state isn't the collinear order that was calculated, neither of its temperatures is given as a value. Couplings from small turns may not hold so far from the calculated order, so they suggest only that turning some spins would lower it. In a ferrimagnet the Curie–Weiss temperature describes only the susceptibility far above the transition, and says little about the transition itself.", "The response is on a k-mesh of 54 points, with a smearing of 0.05 eV.", "For Cr, Mn, Fe and Ni, r²SCAN's couplings are usually too strong (judging by Alaei et al., arXiv:2504.15764). Classical spins order too low, which partly hides that in the temperature."]}, "run_times": {"this_property": ["r²SCAN single point (40 atoms, 32 k-points, spin-polarised, light settings): 17 s on 16 vCPUs (AMD EPYC).", "r²SCAN single point with exchange couplings (40 atoms, 54 k-points, spin-polarised): 4.2 min on 16 vCPUs (Intel Xeon).", "UppASD, classical Heisenberg Monte Carlo temperature scan with the model's ground state (4 spins and 196 couplings per cell, supercells of some thousands of spins): 2.2 min on 2 vCPUs (AMD EPYC).", "Together these used 76 vCPU-minutes."]}}